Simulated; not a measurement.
{"formula": "CuInO(PO4)", "space_group": "Pnma", "property": "Raman spectrum", "method": {"name": "harmonic modes at Γ, from force constants by displacements in r²SCAN, and Raman tensors by perturbation theory in PBEsol, with Placzek's formula for a powder's areas at 532 nm and 300 K, off resonance", "program": "The DFT code, with our own scripts for the modes, their symmetries and their areas", "known_error": "In our tests on 11 magnets with a gap, ten of them with a U, half of 62 measured Raman lines were met within 1.2%, and nine in ten within 3.8%."}, "notes": ["Strongest means of largest area. Widths aren't calculated, and a narrow line may stand taller.", "At third order the DFT code takes a magnet only in a GGA without a U, whose gap is usually far too narrow, and the response may then be several times too large. So the lines' areas, the permittivity and any longitudinal frequency are unsettled, and nothing that rests on them counts as a value.", "Only a few kinds of bond are examined in naming a mode's motion, so it may also stretch others.", "The magnetic order has less symmetry than the atoms, and the modes are averaged over its domains, so any splitting that it causes is left out.", "Scattering by magnons is left out.", "The remaining notes are on the crystal's structure and ground state.", "r²SCAN can choose the wrong magnetic order, or give one to a crystal that really has none."], "caution": "Some of these results are doubtful; see the notes after them.", "structure": {"cell": {"a": 7.84, "b": 6.645, "c": 7.277}, "sites": [["Cu", "4a", 0, 0, 0], ["In", "4c", 0.1774, 0.25, 0.2874], ["P", "4c", 0.3951, 0.25, 0.8583], ["O", "4c", 0.0681, 0.25, 0.5489], ["O", "4c", 0.2457, 0.25, 0.9925], ["O", "4c", 0.4319, 0.25, 0.3762], ["O", "8d", 0.1215, 0.563, 0.2308]], "relaxed_in": "r²SCAN", "starting_structure": "a measured one from the Crystallography Open Database"}, "values": {"lines_allowed_by_symmetry": 42, "strongest_line_cm-1": null, "strongest_line_percent_of_area": null, "strongest_line_efficiency_1e-9_per_cm_per_sr": null, "total_efficiency_1e-9_per_cm_per_sr": null, "lines": [{"frequency_cm-1": 63, "symmetry": "B3g", "area_percent_of_strongest": null, "kinetic_energy_and_motion": "O 85%; turns PO₄ groups"}, {"frequency_cm-1": 97, "symmetry": "Ag", "area_percent_of_strongest": null, "kinetic_energy_and_motion": "In 53%, O 32%, P 15%"}, {"frequency_cm-1": 116, "symmetry": "B3g", "area_percent_of_strongest": null, "kinetic_energy_and_motion": "In 68%, O 28%"}, {"frequency_cm-1": 117, "symmetry": "B1g", "area_percent_of_strongest": null, "kinetic_energy_and_motion": "In 72%, O 18%"}, {"frequency_cm-1": 126, "symmetry": "B1g", "area_percent_of_strongest": null, "kinetic_energy_and_motion": "O 90%; turns PO₄ groups"}, {"frequency_cm-1": 129, "symmetry": "Ag", "area_percent_of_strongest": null, "kinetic_energy_and_motion": "In 69%, O 31%"}, {"frequency_cm-1": 134, "symmetry": "B2g", "area_percent_of_strongest": null, "kinetic_energy_and_motion": "In 65%, O 24%"}, {"frequency_cm-1": 144, "symmetry": "Ag", "area_percent_of_strongest": null, "kinetic_energy_and_motion": "In 52%, O 36%"}, {"frequency_cm-1": 168, "symmetry": "B2g", "area_percent_of_strongest": null, "kinetic_energy_and_motion": "O 73%, P 21%; shifts PO₄ groups"}, {"frequency_cm-1": 175, "symmetry": "B3g", "area_percent_of_strongest": null, "kinetic_energy_and_motion": "O 84%; turns PO₄ groups"}, {"frequency_cm-1": 203, "symmetry": "B1g", "area_percent_of_strongest": null, "kinetic_energy_and_motion": "O 85%"}, {"frequency_cm-1": 204, "symmetry": "B2g", "area_percent_of_strongest": null, "kinetic_energy_and_motion": "In 91%"}, {"frequency_cm-1": 235, "symmetry": "B2g", "area_percent_of_strongest": null, "kinetic_energy_and_motion": "O 83%"}, {"frequency_cm-1": 263, "symmetry": "Ag", "area_percent_of_strongest": null, "kinetic_energy_and_motion": "O 70%, P 27%; shifts PO₄ groups"}, {"frequency_cm-1": 287, "symmetry": "Ag", "area_percent_of_strongest": null, "kinetic_energy_and_motion": "O 82%; turns PO₄ groups"}, {"frequency_cm-1": 294, "symmetry": "B2g", "area_percent_of_strongest": null, "kinetic_energy_and_motion": "O 59%, P 23%, In 18%; shifts PO₄ groups"}, {"frequency_cm-1": 348, "symmetry": "B1g", "area_percent_of_strongest": null, "kinetic_energy_and_motion": "O 90%"}, {"frequency_cm-1": 350, "symmetry": "B3g", "area_percent_of_strongest": null, "kinetic_energy_and_motion": "O 87%"}, {"frequency_cm-1": 382, "symmetry": "Ag", "area_percent_of_strongest": null, "kinetic_energy_and_motion": "O 93%; stretches In–O"}, {"frequency_cm-1": 385, "symmetry": "B2g", "area_percent_of_strongest": null, "kinetic_energy_and_motion": "O 94%; stretches In–O"}, {"frequency_cm-1": 392, "symmetry": "B3g", "area_percent_of_strongest": null, "kinetic_energy_and_motion": "O 88%"}, {"frequency_cm-1": 405, "symmetry": "B1g", "area_percent_of_strongest": null, "kinetic_energy_and_motion": "O 86%"}, {"frequency_cm-1": 452, "symmetry": "Ag", "area_percent_of_strongest": null, "kinetic_energy_and_motion": "O 96%; bends PO₄ groups"}, {"frequency_cm-1": 467, "symmetry": "B2g", "area_percent_of_strongest": null, "kinetic_energy_and_motion": "O 92%; bends PO₄ groups"}, {"frequency_cm-1": 475, "symmetry": "B1g", "area_percent_of_strongest": null, "kinetic_energy_and_motion": "O 99%; stretches Cu–O"}, {"frequency_cm-1": 481, "symmetry": "B3g", "area_percent_of_strongest": null, "kinetic_energy_and_motion": "O 97%; stretches Cu–O"}, {"frequency_cm-1": 541, "symmetry": "B2g", "area_percent_of_strongest": null, "kinetic_energy_and_motion": "O 95%; stretches In–O"}, {"frequency_cm-1": 543, "symmetry": "Ag", "area_percent_of_strongest": null, "kinetic_energy_and_motion": "O 94%; stretches In–O"}, {"frequency_cm-1": 562, "symmetry": "Ag", "area_percent_of_strongest": null, "kinetic_energy_and_motion": "O 67%, P 31%; bends PO₄ groups"}, {"frequency_cm-1": 565, "symmetry": "B1g", "area_percent_of_strongest": null, "kinetic_energy_and_motion": "O 69%, P 30%; bends PO₄ groups"}, {"frequency_cm-1": 566, "symmetry": "B3g", "area_percent_of_strongest": null, "kinetic_energy_and_motion": "O 69%, P 30%; bends PO₄ groups"}, {"frequency_cm-1": 580, "symmetry": "B2g", "area_percent_of_strongest": null, "kinetic_energy_and_motion": "O 72%, P 26%; bends PO₄ groups"}, {"frequency_cm-1": 612, "symmetry": "Ag", "area_percent_of_strongest": null, "kinetic_energy_and_motion": "O 81%, P 19%; bends PO₄ groups"}, {"frequency_cm-1": 626, "symmetry": "B2g", "area_percent_of_strongest": null, "kinetic_energy_and_motion": "O 80%, P 19%; bends PO₄ groups"}, {"frequency_cm-1": 970, "symmetry": "B3g", "area_percent_of_strongest": null, "kinetic_energy_and_motion": "O 63%, P 37%; stretches P–O antisymmetrically"}, {"frequency_cm-1": 974, "symmetry": "Ag", "area_percent_of_strongest": null, "kinetic_energy_and_motion": "O 79%, P 21%; stretches P–O"}, {"frequency_cm-1": 977, "symmetry": "B1g", "area_percent_of_strongest": null, "kinetic_energy_and_motion": "O 62%, P 38%; stretches P–O antisymmetrically"}, {"frequency_cm-1": 981, "symmetry": "B2g", "area_percent_of_strongest": null, "kinetic_energy_and_motion": "O 95%; stretches P–O"}, {"frequency_cm-1": 1033, "symmetry": "Ag", "area_percent_of_strongest": null, "kinetic_energy_and_motion": "O 79%, P 21%; stretches P–O"}, {"frequency_cm-1": 1085, "symmetry": "B2g", "area_percent_of_strongest": null, "kinetic_energy_and_motion": "O 64%, P 36%; stretches P–O antisymmetrically"}, {"frequency_cm-1": 1108, "symmetry": "Ag", "area_percent_of_strongest": null, "kinetic_energy_and_motion": "O 62%, P 38%; stretches P–O antisymmetrically"}, {"frequency_cm-1": 1121, "symmetry": "B2g", "area_percent_of_strongest": null, "kinetic_energy_and_motion": "O 61%, P 39%; stretches P–O antisymmetrically"}], "optical_modes_by_where_symmetry_allows_them": {"Raman": "13Ag + 8B1g + 13B2g + 8B3g", "infrared": "15B1u + 10B2u + 15B3u", "neither Raman nor infrared": "11Au"}, "mean_electronic_permittivity_in_PBEsol": null}, "ground_state": {"method": "r²SCAN", "program": "dft", "energy_above_hull_meV_per_atom": 15, "magnetic_order": "antiferromagnetic"}, "notes_on_the_results": {"notes": ["By the unsettled areas, the line of largest area, at 382 cm⁻¹ and of symmetry Ag, has an efficiency of 1282 × 10⁻⁹ per cm and steradian, and 27% of the area of all the lines. Together, they have 4781 × 10⁻⁹ per cm and steradian.", "In the vibration at 382 cm⁻¹, with the largest move of an atom taken as 0.1 Å, the first-order changes of length include +0.01 to +0.04 Å for Cu–O (1.96 to 1.98 Å long) and −0.08 to +0.01 Å for In–O (2.09 to 2.26 Å long, and changing most at 2.26).", "For the three strongest lines by the unsettled areas, the sites with at least 15% of the kinetic energy are: O3 (85%) in the Ag line at 382 cm⁻¹; O3 (83%) in the Ag line at 543 cm⁻¹; P (39%), O1 (35%) and O2 (24%) in the B2g line at 1121 cm⁻¹. An element's sites are numbered in the structure's order.", "With a least direct gap of only 0.83 eV in PBEsol, the Raman strengths are rough, and in our test a gap of 1.2 eV gave ZnO the wrong strongest line. They grow fast as a gap narrows, so any error in the gap shows in them, and a laser of 2.33 eV that is near the real gap, or above it, gives other strengths, by resonance.", "A separate calculation of its harmonic spectrum, by frozen waves, found no imaginary mode at its own wavevectors.", "The remaining notes are on the crystal's structure and ground state.", "Without a U, the gap in r²SCAN of a compound with moments on an open d shell can be several times too narrow."]}, "run_times": {"this_property": ["r²SCAN finite-difference Γ-point phonons with their ground state (64 atoms, 24 k-points, spin-polarised): 62 min on 16 vCPUs (AMD EPYC).", "PBEsol single point, 3 runs (64 atoms, spin-polarised): from 14 s (18 k-points) to 28 s (54 k-points) on 16 vCPUs (AMD EPYC), summing to 60 s.", "PBEsol DFPT Raman tensors and χ⁽²⁾ with their ground state (64 atoms, 36 k-points, 96-point k-mesh for the field's response in a reduced basis, spin-polarised): 3.7 h on 32 vCPUs (Intel Xeon).", "PBEsol single point with band energies, 2 runs (64 atoms, 54 k-points, spin-polarised): 50 s (bands at 10 k-points) and 1.7 min (bands at 76 k-points) on 16 vCPUs (AMD EPYC).", "Together these used 136 vCPU-hours."]}}